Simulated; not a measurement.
{"formula": "RbTiVS4", "space_group": "Cm", "property": "altermagnetism and spin splitting", "method": {"name": "r²SCAN", "program": "dft", "known_error": "Its classing of a given order agreed with a second analysis for all 137 antiferromagnets in our tests, so it is as sure as the calculated order and structure."}, "notes": ["The remaining notes are on the crystal's structure and ground state.", "r²SCAN can choose the wrong magnetic order, or give one to a crystal that really has none."], "caution": "The crystal's structure or ground state is in some doubt; see the notes after the results.", "structure": {"cell": {"a": 16.081, "b": 3.496, "c": 5.957, "beta": 97.03}, "sites": [["Rb", "2a", 0, 0, 0], ["Ti", "2a", 0.2498, 0, 0.4064], ["V", "2a", 0.7481, 0, 0.8889], ["S", "2a", 0.1599, 0, 0.6974], ["S", "2a", 0.3335, 0, 0.0848], ["S", "2a", 0.6638, 0, 0.2039], ["S", "2a", 0.8384, 0, 0.5855]], "relaxed_in": "r²SCAN", "starting_structure": "a calculated one, made by putting other elements into a structure from the Materials Project or the Crystallography Open Database and relaxing it with the learned potential PET-OMat"}, "values": {"is_altermagnet": false, "largest_spin_moment_within_a_sphere_μB": 1.59}, "ground_state": {"method": "r²SCAN", "program": "dft", "energy_above_hull_meV_per_atom": 17, "magnetic_order": "antiferromagnetic"}, "notes_on_the_results": {"notes": ["In the calculated order, spins are parallel out to 3.50 Å, and opposed in all of the V–V pairs at 5.96 Å and in all at 6.91 Å. The real crystal's pattern can be another.", "It isn't an altermagnet, since a translation takes one spin's atoms to the other's, which makes the two spins' bands the same at every k-point. None of the orders that were searched is one.", "The remaining notes are on the crystal's structure and ground state.", "Without a U, the gap in r²SCAN of a compound with moments on an open d shell can be several times too narrow."]}}